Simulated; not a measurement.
{"material": "Bi(0001) on HfC(110) (rock salt structure)", "family": "metal films on conducting carbides and nitrides", "design": {"metal": "Bi(0001)", "substrate": "HfC(110)"}, "interface": "Bi(0001) on HfC(110) (rock salt structure)", "metal_structure": "α-arsenic", "model": "A clean film on a clean face, at 0 K. It is strained to a common cell with at least six of its atoms to a layer, and never to a smaller one or a multiple of that, even where the two lattices match, so it usually meets the face at many different sites. The work of adhesion is the work to part them, or twice the metal's surface energy if that is less. The contact angle follows from it by the Young–Dupré equation.", "method": "r²SCAN+rVV10 with PAW at 450 eV, in the DFT code. The learned potential PET-MAD searched for the face's reconstruction and the film's placing, and DFT relaxed the lowest that it found, with the ceramic's lower half held and the film's outer layers rigid. There is no dipole correction. The ceramic's surface energy is that of the lowest reconstruction that PET-MAD found in short searches of the face's smallest cell and of larger ones, by r²SCAN+rVV10, with its own PAW datasets and a smooth cutoff centred on 390 eV. It was relaxed on the slab's top, and the underside's share was taken off, so that the value is for a slab with it on both faces. A longer search might lower it. Each material's crystal, the ceramic's surface energy, the metal's and an insulator's band edges were calculated once beforehand, and aren't among this design's timed runs. The crystals and edges are from the DFT code, and a surface energy whose method isn't given above is from the DFT code.", "check_against_measurements": {"summary": "The work of adhesion was compared with published wetting, mostly read at second hand (Samsonov 1980, Xiao 1996, Nicholas 1998, Frage 2002, and others). Nearly all is of liquid drops, whose works were divided by 0.78, the median ratio of the liquids' measured tensions to the calculated surface energies. Only six pairs on these crystals were scored, too few for a verdict. Changes between Ag, Cu, Co and Ni on TiN were 0.89 J/m² off, against 1.68 for predicting none. The one change of substrate was 2.7 J/m² off, against a single doubtful angle for Co on ZrN, so the least change is supported only for a change of metal. On TiN and TiC, Ag, Cu, Co and Sn came out 0.5 to 1.2 J/m² too high. Pairs that reacted in the laboratory or were disputed were left out, though some are allowed here, such as Co on TiC. The angle was not scored, and the height is unchecked. Those six are all on the rock salt structure. Two that were found later, Cu on Mo₂C and Ag on Ti₂SnC, were missed by 0.1 and 0.2 J/m². The second was calculated to wet fully, so its value is just twice silver's surface energy. The other structures are unchecked, as are films of Sb, Bi and compounds.", "properties": {"work of adhesion": {"bar": "missed, with an error in a change of 1.30 J/m² where at most 0.45 was allowed, on 4 independent changes where 8 were needed", "least_change_taken_as_resolved": "1.5 J/m²"}}}, "warnings": ["There is no spin–orbit coupling, which weakens the bonds of metallic bismuth, and lowers the conduction edge of a compound of lead or bismuth."], "caution": "Some of these results are doubtful; see the notes after them.", "work_of_adhesion_J_per_m2": null, "work_to_part_J_per_m2": null, "work_to_part_before_sides_relax_J_per_m2": null, "work_to_part_by_PET_MAD_J_per_m2": null, "given_back_as_sides_relax_J_per_m2": null, "contact_angle_degrees": null, "metal_surface_energy_J_per_m2": 0.31, "ceramic_surface_energy_mean_of_both_faces_J_per_m2": 3.9, "first_layer_above_highest_ceramic_atom_angstrom": 1.89, "first_layer_to_nearest_ceramic_atom": {"Bi–C": {"least_angstrom": 2.27, "mean_angstrom": 2.31, "film_atoms": 6, "film_atoms_near_the_least": 6, "near_means_within_angstrom": 0.35}, "Bi–Hf": {"least_angstrom": 3.19, "mean_angstrom": 3.26, "film_atoms": 6, "film_atoms_near_the_least": 6, "near_means_within_angstrom": 0.35}}, "in_the_top_angstrom_of_a_cell_of_the_bare_face": "1 C and 1 Hf, for the reconstruction under the film", "area_angstrom2": 106.1, "film_principal_strains": [0.0243, -0.0243], "angle_as_laid_between_film_shortest_in_plane_bond_and_face_shortest_repeat_degrees": 31.2, "k_mesh": [6, 1, 1], "crystals": ["Bi is indexed in R-3m, with a = 4.521 Å, c = 12.034 Å, as DFT relaxed it. It started from the Crystallography Open Database's entry 9009658, which PET-MAD relaxed first."], "structure_relaxed_by_PET_MAD": {"cell_angstrom": [[0.0, 4.63, 0.0], [-22.918, 0.0, 0.0], [0.0, 0.0, 29.31]], "elements": ["C", "C", "C", "C", "C", "C", "C", "Hf", "Hf", "Hf", "Hf", "Hf", "Hf", "Hf", "C", "C", "C", "C", "C", "C", "C", "Hf", "Hf", "Hf", "Hf", "Hf", "Hf", "Hf", "C", "C", "C", "C", "C", "C", "C", "Hf", "Hf", "Hf", "Hf", "Hf", "Hf", "Hf", "C", "C", "C", "C", "C", "C", "C", "Hf", "Hf", "Hf", "Hf", "Hf", "Hf", "Hf", "C", "C", "C", "C", "C", "C", "C", "Hf", "Hf", "Hf", "Hf", "Hf", "Hf", "Hf", "Bi", "Bi", "Bi", "Bi", "Bi", "Bi", "Bi", "Bi", "Bi", "Bi", "Bi", "Bi", "Bi", "Bi", "Bi", "Bi", "Bi", "Bi", "Bi", "Bi", "Bi", "Bi", "Bi", "Bi", "Bi", "Bi", "Bi", "Bi", "Bi", "Bi", "Bi", "Bi", "Bi", "Bi", "Bi", "Bi"], "positions_angstrom": [[-19.644, 2.315, 5.5], [-16.37, 2.315, 5.5], [-13.096, 2.315, 5.5], [-9.822, 2.315, 5.5], [-6.548, 2.315, 5.5], [-3.274, 2.315, 5.5], [0.0, 2.315, 5.5], [-19.645, 0.001, 5.58], [-16.371, 0.001, 5.58], [-13.097, 0.001, 5.58], [-9.822, 0.001, 5.58], [-6.548, 0.001, 5.58], [-3.274, 0.001, 5.58], [-0.0, 0.001, 5.58], [-18.008, 0.001, 7.022], [-14.734, 0.001, 7.022], [-11.46, 0.001, 7.022], [-8.186, 0.001, 7.022], [-4.912, 0.001, 7.022], [-1.638, 0.001, 7.022], [-21.282, 0.001, 7.022], [-18.007, 2.316, 7.056], [-14.733, 2.316, 7.056], [-11.459, 2.316, 7.056], [-8.185, 2.316, 7.056], [-4.911, 2.316, 7.056], [-1.637, 2.316, 7.056], [-21.281, 2.316, 7.056], [-19.644, 2.315, 8.716], [-16.37, 2.315, 8.716], [-13.096, 2.315, 8.716], [-9.822, 2.315, 8.716], [-6.548, 2.315, 8.716], [-3.274, 2.315, 8.716], [0.0, 2.315, 8.716], [-19.644, 0.0, 8.716], [-16.37, 0.0, 8.716], [-13.096, 0.0, 8.716], [-9.822, 0.0, 8.716], [-6.548, 0.0, 8.716], [-3.274, 0.0, 8.716], [0.0, 0.0, 8.716], [-18.012, -0.004, 10.437], [-14.728, 0.001, 10.433], [-11.48, 0.001, 10.394], [-8.173, -0.001, 10.402], [-4.913, -0.001, 10.443], [-1.651, -0.001, 10.403], [-21.261, -0.002, 10.399], [-18.003, 2.313, 10.328], [-14.733, 2.317, 10.321], [-11.468, 2.317, 10.311], [-8.2, 2.316, 10.375], [-4.913, 2.315, 10.412], [-1.624, 2.314, 10.375], [-21.269, 2.314, 10.316], [-19.679, 2.311, 11.97], [-16.374, 2.311, 11.952], [-13.058, 2.329, 11.961], [-9.81, 2.313, 11.848], [-6.564, 2.313, 11.955], [-3.261, 2.317, 11.955], [-0.012, 2.317, 11.849], [-19.673, -0.002, 11.923], [-16.367, 0.002, 11.914], [-13.067, 0.006, 11.918], [-9.808, 0.008, 11.864], [-6.551, 0.002, 11.947], [-3.282, 0.001, 11.94], [-0.019, 0.002, 11.86], [-37.594, 6.95, 13.701], [-34.098, 2.352, 13.679], [-29.833, 6.942, 14.217], [-25.785, 2.314, 14.205], [-21.584, 6.939, 13.692], [-41.021, 2.281, 13.756], [-39.202, 4.563, 15.562], [-35.897, 4.758, 15.5], [-31.87, 4.618, 14.793], [-27.8, 4.627, 14.825], [-23.727, 4.616, 14.822], [-42.662, 4.616, 15.482], [-40.853, 5.695, 18.186], [-37.033, 3.38, 18.186], [-33.213, 5.695, 18.186], [-29.394, 3.38, 18.186], [-25.574, 5.695, 18.186], [-21.754, 3.38, 18.186], [-38.306, 5.695, 19.799], [-34.487, 3.38, 19.799], [-30.667, 5.695, 19.799], [-26.847, 3.38, 19.799], [-23.027, 5.695, 19.799], [-42.126, 3.38, 19.799], [-39.58, 3.38, 22.197], [-35.76, 5.695, 22.197], [-31.94, 3.38, 22.197], [-28.12, 5.695, 22.197], [-24.301, 3.38, 22.197], [-43.399, 5.695, 22.197], [-40.853, 5.695, 23.81], [-37.033, 3.38, 23.81], [-33.213, 5.695, 23.81], [-29.394, 3.38, 23.81], [-25.574, 5.695, 23.81], [-21.754, 3.38, 23.81]]}, "structure_relaxed_by_DFT": {"cell_angstrom": [[0.0, 4.63, 0.0], [-22.918, 0.0, 0.0], [0.0, 0.0, 29.31]], "elements": ["C", "C", "C", "C", "C", "C", "C", "Hf", "Hf", "Hf", "Hf", "Hf", "Hf", "Hf", "C", "C", "C", "C", "C", "C", "C", "Hf", "Hf", "Hf", "Hf", "Hf", "Hf", "Hf", "C", "C", "C", "C", "C", "C", "C", "Hf", "Hf", "Hf", "Hf", "Hf", "Hf", "Hf", "C", "C", "C", "C", "C", "C", "C", "Hf", "Hf", "Hf", "Hf", "Hf", "Hf", "Hf", "C", "C", "C", "C", "C", "C", "C", "Hf", "Hf", "Hf", "Hf", "Hf", "Hf", "Hf", "Bi", "Bi", "Bi", "Bi", "Bi", "Bi", "Bi", "Bi", "Bi", "Bi", "Bi", "Bi", "Bi", "Bi", "Bi", "Bi", "Bi", "Bi", "Bi", "Bi", "Bi", "Bi", "Bi", "Bi", "Bi", "Bi", "Bi", "Bi", "Bi", "Bi", "Bi", "Bi", "Bi", "Bi", "Bi", "Bi"], "positions_angstrom": [[-19.644, 2.315, 5.5], [-16.37, 2.315, 5.5], [-13.096, 2.315, 5.5], [-9.822, 2.315, 5.5], [-6.548, 2.315, 5.5], [-3.274, 2.315, 5.5], [0.0, 2.315, 5.5], [-19.645, 0.001, 5.58], [-16.371, 0.001, 5.58], [-13.097, 0.001, 5.58], [-9.822, 0.001, 5.58], [-6.548, 0.001, 5.58], [-3.274, 0.001, 5.58], [-0.0, 0.001, 5.58], [-18.008, 0.001, 7.022], [-14.734, 0.001, 7.022], [-11.46, 0.001, 7.022], [-8.186, 0.001, 7.022], [-4.912, 0.001, 7.022], [-1.638, 0.001, 7.022], [-21.282, 0.001, 7.022], [-18.007, 2.316, 7.056], [-14.733, 2.316, 7.056], [-11.459, 2.316, 7.056], [-8.185, 2.316, 7.056], [-4.911, 2.316, 7.056], [-1.637, 2.316, 7.056], [-21.281, 2.316, 7.056], [-19.644, 2.315, 8.716], [-16.37, 2.315, 8.716], [-13.096, 2.315, 8.716], [-9.822, 2.315, 8.716], [-6.548, 2.315, 8.716], [-3.274, 2.315, 8.716], [0.0, 2.315, 8.716], [-19.644, 0.0, 8.716], [-16.37, 0.0, 8.716], [-13.096, 0.0, 8.716], [-9.822, 0.0, 8.716], [-6.548, 0.0, 8.716], [-3.274, 0.0, 8.716], [0.0, 0.0, 8.716], [-18.011, 0.001, 10.411], [-14.728, 0.001, 10.414], [-11.472, 0.001, 10.392], [-8.175, 0.0, 10.397], [-4.908, -0.001, 10.426], [-1.643, 0.001, 10.397], [-21.267, 0.0, 10.389], [-18.016, 2.314, 10.306], [-14.729, 2.317, 10.312], [-11.452, 2.316, 10.312], [-8.192, 2.316, 10.354], [-4.909, 2.314, 10.385], [-1.627, 2.315, 10.353], [-21.287, 2.315, 10.313], [-19.676, 2.322, 11.96], [-16.373, 2.311, 11.947], [-13.066, 2.326, 11.966], [-9.799, 2.306, 11.855], [-6.557, 2.311, 11.942], [-3.258, 2.317, 11.947], [-0.02, 2.315, 11.854], [-19.669, -0.004, 11.908], [-16.373, 0.001, 11.896], [-13.069, 0.0, 11.905], [-9.794, 0.008, 11.878], [-6.54, -0.002, 11.923], [-3.275, -0.001, 11.926], [-0.024, 0.001, 11.872], [-37.58, 6.932, 13.7], [-34.075, 2.383, 13.678], [-29.846, 6.943, 14.201], [-25.804, 2.317, 14.204], [-21.577, 6.932, 13.689], [-40.995, 2.256, 13.682], [-39.269, 4.488, 15.451], [-35.898, 4.799, 15.473], [-31.848, 4.618, 14.853], [-27.825, 4.635, 14.838], [-23.795, 4.618, 14.845], [-42.696, 4.614, 15.454], [-40.851, 5.694, 18.092], [-37.031, 3.378, 18.092], [-33.211, 5.694, 18.092], [-29.392, 3.378, 18.092], [-25.572, 5.694, 18.092], [-21.752, 3.378, 18.092], [-38.304, 5.694, 19.705], [-34.485, 3.378, 19.705], [-30.665, 5.694, 19.705], [-26.845, 3.378, 19.705], [-23.025, 5.694, 19.705], [-42.124, 3.378, 19.705], [-39.578, 3.378, 22.103], [-35.758, 5.694, 22.103], [-31.938, 3.378, 22.103], [-28.118, 5.694, 22.103], [-24.299, 3.378, 22.103], [-43.397, 5.694, 22.103], [-40.851, 5.694, 23.716], [-37.031, 3.378, 23.716], [-33.211, 5.694, 23.716], [-29.392, 3.378, 23.716], [-25.572, 5.694, 23.716], [-21.752, 3.378, 23.716]]}, "notes_on_the_results": {"warnings": ["The first layer's atoms have moved sideways against one another by 1.2 Å in rms, so that layer has turned or rearranged under the rest of the film, and the results are for that structure.", "The film wasn't laid on the reconstruction whose surface energy is given, but on a costlier one. On the lower one its height, its structure and any barrier could differ a good deal."], "why_null": "Values of work_of_adhesion_J_per_m2, work_to_part_J_per_m2, work_to_part_before_sides_relax_J_per_m2, work_to_part_by_PET_MAD_J_per_m2, given_back_as_sides_relax_J_per_m2 and contact_angle_degrees that aren't known to be sound are left out."}, "run_times": ["search of a film's placings with PET-MAD (106 atoms): 101 s on 16 vCPUs (AMD EPYC).", "r²SCAN+rVV10 relaxation of a slab, 6 runs (36 to 106 atoms): 38 to 519 s each on 16 vCPUs (AMD EPYC, Intel Xeon)."]}